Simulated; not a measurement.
{"formula": "FeNi2Rh", "space_group": "I-4m2", "property": "relaxed structure and formation energy", "method": {"name": "r²SCAN", "program": "dft", "known_error": "On magnetic metals in our tests, it missed measured formation enthalpies by 0.08 eV per atom and volumes by 2% on average. Its competing phases and elements may have used any of our builds. Put on one zero, their energies agreed within 0.13 meV per atom in nine of ten, but about one magnetic run in fifty ended in another state."}, "notes": ["A learned potential took the relaxation's first steps, and DFT finished it. No distortion of lower symmetry was looked for, except any that an order of spins or orbitals brings, so the crystal may be unstable against one.", "The hull is built from a list of measured and predicted phases of these elements, in the same method. Most of those were relaxed by a learned potential and then loosely by DFT, which in a few left the potential's cell as it was.", "In our tests the cohesive energies of 22 transition metals missed by 0.4 eV per atom on average, and a compound carries its elements' errors in proportion.", "The states at the Fermi level are averaged over about 0.1 eV.", "A label such as Ni1 counts that element's sites, in the structure's order.", "The formation energy is relative to ferromagnetic bcc Fe, ferromagnetic fcc Ni and fcc Rh.", "r²SCAN puts the magnetic metals Cr, Fe and Co too low in energy beside many of their compounds, so one that has been made can seem unstable, most of all where that element is among its competing phases. In our tests, the formation energies of CoSb, Co₂P, Zr₂Co, HfCo₂, FeGe, FeSi and Cr₃Si lay about 0.1 to 0.2 eV per atom above measured ones, but those of Pt's alloys with Cr or Fe (CrPt₃, FePt, FePt₃ and Fe₃Pt) lay about as far below.", "The calculation leaves out spin–orbit coupling, which is strong on Rh, and can change or remove the moments, and with them the order and any gap.", "r²SCAN can give a metal moments that are too large, or that the real one lacks, and can choose the wrong order."], "values": {"formation_energy_eV_per_atom": -0.089, "energy_above_hull_meV_per_atom": 46, "cohesive_energy_eV_per_atom": 4.94, "band_gap_eV": 0.0, "states_at_fermi_level_per_eV_per_atom": 0.77, "unenhanced_sommerfeld_coefficient_mJ_per_K2_per_mol_of_atoms": 1.83, "density_g_per_cm3": 9.63, "volume_Å3_per_atom": 11.9, "magnetic_order": "ferromagnetic", "kind_of_order_is_decided_in_this_method": true, "net_moment_μB_per_formula_unit": 5.44, "dimensions_of_bonding": 3, "is_polar": false, "nearest_neighbours_Å": {"Fe–Ni": 2.55, "Fe–Rh": 2.55, "Ni–Ni": 2.55}, "neighbours": {"Fe": "8 Ni (4 at 2.55 and 4 at 2.59 Å) and 4 Rh at 2.55 Å [cuboctahedron]", "Ni1": "4 Ni at 2.55 Å, 4 Rh at 2.55 Å and 4 Fe at 2.59 Å [cuboctahedron]", "Ni2": "4 Fe at 2.55 Å, 4 Ni at 2.55 Å and 4 Rh at 2.59 Å [cuboctahedron]", "Rh": "4 Fe at 2.55 Å and 8 Ni (4 at 2.55 and 4 at 2.59 Å) [cuboctahedron]"}, "shortest_distances_of_other_pairs_Å": {"Fe–Fe": 3.66, "Rh–Rh": 3.66}, "lowest_mixture_of_other_formulas": [{"formula": "Fe2Ni5Rh", "space_group": "Pbam", "share_of_atoms": 0.8, "formation_energy_eV_per_atom": -0.136, "structure_is_from": "Alexandria"}, {"formula": "FeRh7", "space_group": "Fm-3m", "share_of_atoms": 0.133, "formation_energy_eV_per_atom": -0.065, "structure_is_from": "Alexandria"}, {"formula": "FeRh", "space_group": "Pm-3m", "share_of_atoms": 0.067, "formation_energy_eV_per_atom": -0.235, "structure_is_from": "the Materials Project"}], "energy_above_that_mixture_meV_per_atom": 44}, "structure": {"cell": {"a": 3.662, "c": 7.1}, "sites": [["Fe", "2a", 0, 0, 0], ["Ni", "2b", 0, 0, 0.5], ["Ni", "2c", 0, 0.5, 0.25], ["Rh", "2d", 0, 0.5, 0.75]], "relaxed_in": "r²SCAN", "before_relaxation": {"source": "a calculated one from the Alexandria database", "space_group": "I-4m2", "cell": {"a": 3.668, "c": 7.231}, "sites": [["Fe", "2a", 0, 0, 0], ["Ni", "2b", 0, 0, 0.5], ["Ni", "2c", 0, 0.5, 0.25], ["Rh", "2d", 0, 0.5, 0.75]]}}, "notes_on_the_results": {"notes": ["The crystal lies 46 meV per atom above another structure of this formula, one from Alexandria in space group P4/mmm. That structure has a formation energy of −0.135 eV per atom and 11.9 Å³ per atom, and is listed with 4 atoms in its primitive cell. On its own mesh of k-points, that structure's gap is zero in r²SCAN."]}, "run_times": {"relaxation_and_ground_state": ["The learned potential PET-OMat, first guess at the structure, which DFT may not use (4 atoms): 6 s on 4 vCPUs (AMD EPYC).", "r²SCAN single point, 12 runs: from 7 s (4 atoms, 864 k-points, spin-polarised, light settings) to 72 s (16 atoms, 200 k-points, spin-polarised, light settings) on 4 vCPUs, summing to 5.0 min.", "r²SCAN single point, 4 runs (spin-polarised): from 27 s (8 atoms, 500 k-points, light settings) to 45 s (16 atoms, 484 k-points) on 16 vCPUs (Intel Xeon), summing to 2.1 min.", "r²SCAN relaxation (4 atoms, 800 k-points, spin-polarised, 5 steps): 49 s on 4 vCPUs (Intel Xeon).", "r²SCAN relaxation, 4 runs (spin-polarised): from 23 s (8 atoms, 384 k-points, 5 steps) to 40 s (16 atoms, 196 k-points, 5 steps) on 16 vCPUs (Intel Xeon), summing to 2.2 min.", "r²SCAN single point with band energies (4 atoms, 4,500 k-points, bands at 392 k-points, spin-polarised): 31 s on 16 vCPUs (Intel Xeon).", "Together these used 1.7 vCPU-hours."]}}